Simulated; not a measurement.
{"subject": "Segregation of S in place of Al to the coincidence interface of RuAl(110) with N-terminated TiN(111)", "series": ["Guests in place of Al at the coincidence interface of RuAl(110) with N-terminated TiN(111), in which the guest changes", "S in place of Al at the interfaces of RuAl (CsCl type), in which the other material or the faces that meet changes"], "method": "Plane-wave PAW r²SCAN, at a cutoff of 510 eV, with no spin–orbit coupling, zero-point energy or entropy. The periodic cell has 303 sites and one guest for every 1.64 nm² of the interface, 8.9 Å from its images. Its size is fixed, and its second interface, whose atoms are held, is 12.1 Å away across the RuAl. The learned potential PET-MAD proposed forms at the interface from 103 starts. r²SCAN relaxed 10 of those forms, mostly the likeliest to be lowest. The perfect crystal, in a cell of 128 sites, was searched likewise. Throughout, the perfect crystal included, the guest replaces one Al atom. It may prefer another sort of site, which isn't compared here. A guest beside a vacancy wasn't tried, and a large one may lie lower there. Nor was it tried on the sites of the TiN or inside that, where it may lie lower. Relaxations ran to 0.015 eV/Å, looser than the program's default, on 3 k-points with a Gaussian smearing of 0.25 eV. Each energy is a single point on 18 k-points, at a smearing of 0.15 eV, with a search for lower electronic states, extrapolated to no smearing. In those the program solves a few k-points and interpolates to the rest, which isn't its default, and the search's trials take a coarser mesh. The other cells' meshes are about as dense. The other methods are such single points on r²SCAN's lowest structures, scaled to their own volume of RuAl: PBEsol (480 eV, lengths × 0.9975) and RPBE (480 eV, lengths × 1.0131). Neighbours are an element's atoms up to 1.25 times as far as its nearest. A segregation energy is a form's energy less that of the guest's lowest form in the perfect crystal, so a negative one means that the interface binds it. Whether the guest would dissolve or precipitate isn't tested.", "known_errors": "In our tests on 6 cases at interfaces, twice the area moved the lowest segregation energy by 0.04 eV on average (8% of the mean size, and at most 0.11 eV), and the change in the work of separation by 0.07 eV on average (8% of the mean size, and at most 0.18 eV). Harder searches on other potentials found a form over 0.05 eV lower, in the bulk or at the interface, in none of 20 random cases, and on the faces in 4 of 20. None of those tests had a compound wire or SiO2. ", "lab_check": "Too few measurements could be compared to pass or fail our segregation energies at interfaces. Against the only one, a loosely measured enthalpy at Al's interface with Al₂O₃, r²SCAN bound the guest too weakly, by 57% of the measured size.", "clean_interface": {"method": "r²SCAN", "surface_cells_of_wire_and_partner": [13, 21], "angle_between_their_shortest_lattice_vectors_deg": 11.3, "wire_strain_percent": 0, "partner_principal_strains_percent": [1.7, -1.2], "wire_thickness_A": 12.1, "partner_thickness_A": 8.9, "wire_atoms_in_a_full_layer": 26, "wire_atoms_added_at_the_interface": 0, "wires_outer_layers": [{"atoms": 26, "spacing_from_the_partners_first_layer_A": 1.68}], "pairs_across_the_interface": {"Al-N": {"shortest_A": 1.88, "within_2.3_A": {"pairs_per_nm2": 9.2, "mean_A": 2.01}}, "Al-Ti": {"shortest_A": 2.77, "within_3.37_A": {"pairs_per_nm2": 12.8, "mean_A": 3.13}}, "Ru-N": {"shortest_A": 1.94, "within_2.6_A": {"pairs_per_nm2": 14.1, "mean_A": 2.15}}, "Ru-Ti": {"shortest_A": 2.65, "within_3.67_A": {"pairs_per_nm2": 20.2, "mean_A": 3.22}}}, "work_of_separation_J_m2": 2.64, "work_of_parting_one_layer_within_the_wire_J_m2": 4.56, "found_by": "learned potentials' searches over translations and the number of the wire's formula units, with the lowest forms relaxed in r²SCAN. The orientation and termination were chosen, and the interface was kept sharp."}, "in_the_perfect_crystal": [{"form": "in place of Al", "r²SCAN": {"site_without_the_guest": {"neighbours": "8 Ru at a mean 2.58 Å and 6 Al at a mean 2.98 Å", "Voronoi_volume_A3": 13.3}, "guest_to_neighbours_A": {"Ru": [2.46, 2.46, 2.46, 2.47, 2.47, 2.47, 2.47, 2.47], "Al": [3.1, 3.1, 3.1, 3.1, 3.1, 3.1]}, "guest_Voronoi_volume_A3": 12.2, "largest_move_of_the_host_A": 0.12, "guest_Bader_charge_e": -0.6}}], "at_the_interface": [{"form": "in place of Al, 1.3 Å from the plane", "such_places_per_nm2": 0.61, "r²SCAN": {"site_without_the_guest": {"neighbours": "2 N at a mean 2.12 Å, 6 Ru at a mean 2.61 Å and 3 Ti at a mean 3.29 Å", "Voronoi_volume_A3": 12.4}, "guest_off_that_site_A": 0.68, "guest_to_neighbours_A": {"Ru": [2.22, 2.25, 2.35, 2.35, 2.36], "Al": [2.66, 2.95, 3.09, 3.21], "N": [2.7, 2.9, 3.21]}, "guest_Voronoi_volume_A3": 12.1, "largest_move_of_the_host_A": 0.45, "guest_Bader_charge_e": -0.53, "segregation_energy_eV": -0.25}}, {"form": "in place of Al, 0.9 Å from the plane", "such_places_per_nm2": 0.61, "r²SCAN": {"site_without_the_guest": {"neighbours": "1 N at a mean 2.01 Å and 6 Ru at a mean 2.55 Å", "Voronoi_volume_A3": 12.2}, "guest_off_that_site_A": 0.5, "guest_to_neighbours_A": {"Ru": [2.2, 2.23, 2.33, 2.34, 2.42], "N": [2.64, 2.99, 3.17], "Al": [2.71, 2.9, 3.11, 3.23]}, "guest_Voronoi_volume_A3": 12.0, "largest_move_of_the_host_A": 0.26, "guest_Bader_charge_e": -0.51, "segregation_energy_eV": -0.17}}, {"form": "in place of Al, 1.0 Å from the plane", "such_places_per_nm2": 0.61, "r²SCAN": {"site_without_the_guest": {"neighbours": "1 N at a mean 1.96 Å and 6 Ru at a mean 2.52 Å", "Voronoi_volume_A3": 12.0}, "guest_off_that_site_A": 0.47, "guest_to_neighbours_A": {"Ru": [2.16, 2.22, 2.26, 2.29, 2.39], "N": [2.57, 2.99, 3.19], "Al": [2.65, 2.91, 2.92, 3.31]}, "guest_Voronoi_volume_A3": 11.4, "largest_move_of_the_host_A": 0.34, "guest_Bader_charge_e": -0.5, "segregation_energy_eV": -0.17}}, {"form": "in place of Al, 0.9 Å from the plane", "such_places_per_nm2": 0.61, "r²SCAN": {"site_without_the_guest": {"neighbours": "1 N at a mean 1.96 Å and 6 Ru at a mean 2.54 Å", "Voronoi_volume_A3": 12.1}, "guest_off_that_site_A": 0.47, "guest_to_neighbours_A": {"Ru": [2.19, 2.23, 2.33, 2.35, 2.56], "N": [2.58, 2.98, 3.08], "Al": [2.76, 2.89, 2.97, 3.23]}, "guest_Voronoi_volume_A3": 12.0, "largest_move_of_the_host_A": 0.18, "guest_Bader_charge_e": -0.49, "segregation_energy_eV": -0.15}}, {"form": "in place of Al, 0.8 Å from the plane", "such_places_per_nm2": 0.61, "r²SCAN": {"site_without_the_guest": {"neighbours": "1 N at a mean 2.04 Å and 6 Ru at a mean 2.55 Å", "Voronoi_volume_A3": 12.0}, "guest_off_that_site_A": 0.48, "guest_to_neighbours_A": {"Ru": [2.2, 2.21, 2.28, 2.43, 2.54], "N": [2.61, 2.85, 3.0], "Al": [2.62, 2.96, 2.97, 3.14]}, "guest_Voronoi_volume_A3": 12.0, "largest_move_of_the_host_A": 0.2, "guest_Bader_charge_e": -0.53, "segregation_energy_eV": -0.06}}, {"form": "in place of Al, 3.0 Å from the plane", "such_places_per_nm2": 0.61, "r²SCAN": {"site_without_the_guest": {"neighbours": "8 Ru at a mean 2.58 Å and 6 Al at a mean 2.98 Å", "Voronoi_volume_A3": 13.1}, "guest_to_neighbours_A": {"Ru": [2.34, 2.35, 2.4, 2.45, 2.47, 2.52, 2.59, 2.67], "Al": [2.95, 2.99, 3.09, 3.13, 3.17, 3.18]}, "guest_Voronoi_volume_A3": 12.1, "largest_move_of_the_host_A": 0.21, "guest_Bader_charge_e": -0.61, "segregation_energy_eV": 0.01}}, {"form": "in place of Al, 1.3 Å from the plane (the tightest site)", "such_places_per_nm2": 0.61, "r²SCAN": {"site_without_the_guest": {"neighbours": "3 N at a mean 2.30 Å, 6 Ru at a mean 2.60 Å, 1 Ti at a mean 2.77 Å and 4 Al at a mean 2.99 Å", "Voronoi_volume_A3": 11.9}, "guest_off_that_site_A": 0.61, "guest_to_neighbours_A": {"Ru": [2.21, 2.22, 2.33, 2.35], "Al": [2.6, 3.0, 3.01, 3.07], "N": [2.6, 2.88, 2.94]}, "guest_Voronoi_volume_A3": 12.2, "largest_move_of_the_host_A": 0.22, "guest_Bader_charge_e": -0.56, "segregation_energy_eV": 0.02}}, {"form": "in place of Al, 2.9 Å from the plane (the roomiest site)", "such_places_per_nm2": 0.61, "r²SCAN": {"site_without_the_guest": {"neighbours": "8 Ru at a mean 2.61 Å and 6 Al at a mean 2.97 Å", "Voronoi_volume_A3": 13.5}, "guest_to_neighbours_A": {"Ru": [2.31, 2.41, 2.42, 2.43, 2.46, 2.47, 2.48], "Al": [2.97, 2.98, 2.99, 3.15, 3.16, 3.29]}, "guest_Voronoi_volume_A3": 12.3, "largest_move_of_the_host_A": 0.33, "guest_Bader_charge_e": -0.59, "segregation_energy_eV": 0.36}}], "lowest_form": {"segregation_energy_eV": {"r²SCAN": -0.25, "RPBE": -0.4}, "agreement": "The methods agree on the sign. In r²SCAN and RPBE the interface binds the guest. They span 0.15 eV, or 38% of the largest."}, "cohesion": {"method": "The cell is parted between its two materials by 13 Å of vacuum, with a dipole correction, and relaxed. The change in the work of separation is the guest's energy on the faces less that in its lowest form at the interface (Rice and Wang's measure), so a positive one strengthens it and a negative one embrittles it. This is ideal brittle parting, with no plasticity, and it matters only as far as the guest gathers there. r²SCAN relaxed 4 forms on the faces, all but one from the potential. The two materials stay joined at the cell's second interface.", "lab_check": "This sort missed its lab check, of the sign of a guest's effect on adhesion. With the guest in the lowest form that counted on either face, r²SCAN (in some cases r²SCAN+rVV10) had the right sign in 12 of 13 cases where it lowers a measured adhesion, and in 6 of 11 where it raises one (3 of 11 before we found values on oxides' faces unsound, and stopped counting them). With the guest kept on the wire's face those were 9 of 13 and 9 of 11. Most of the measurements are loose, and a bare face can be far more reactive than a real one.", "doubts": ["Some of these results are doubtful; see the notes after them."], "with_the_guest_on_the_face_of_the_wire": {"form": "in place of Al, in the outermost plane of the face of RuAl", "r²SCAN": {"site_without_the_guest": {"neighbours": "6 Ru at a mean 2.57 Å and 4 Al at a mean 2.97 Å"}, "guest_to_neighbours_A": {"Ru": [2.38, 2.39, 2.45, 2.45, 2.47, 2.47], "Al": [2.97, 2.98, 3.12, 3.12]}, "largest_move_of_the_host_A": 0.17, "guest_Bader_charge_e": -0.63, "change_in_work_function_eV": -0.06, "segregation_energy_eV": -1.39}, "change_in_work_of_separation_eV_per_guest": {"r²SCAN": -1.14, "RPBE": -0.99}, "at_this_coverage": {"r²SCAN": {"J_m2": -0.11, "percent_of_the_clean_work": -4.2}}, "agreement": "The methods agree on the sign. In r²SCAN and RPBE it lowers the work of separation of the interface. They span 0.15 eV, or 13% of the largest."}, "with_the_guest_on_the_face_of_the_other_material": {"form": "1.1 Å beyond the outermost plane of the face of TiN, with one Al site left empty on the other face", "r²SCAN": {"site_without_the_guest": {"neighbours": "6 Ru at a mean 2.57 Å and 4 Al at a mean 2.97 Å"}, "guest_to_neighbours_A": {"N": [1.68, 1.69]}, "largest_move_of_the_host_A": 0.3, "guest_Bader_charge_e": 1.08, "change_in_work_function_eV": -0.51, "segregation_energy_eV": 2.03}, "change_in_work_of_separation_eV_per_guest": {"r²SCAN": 2.28, "RPBE": 2.19}, "at_this_coverage": {"r²SCAN": {"J_m2": 0.22, "percent_of_the_clean_work": 8.5}}, "agreement": "The methods agree on the sign. In r²SCAN and RPBE it raises the work of this parting, which isn't the easiest. They span 0.09 eV, or 4% of the largest."}, "notes_on_the_results": {"doubts": ["In r²SCAN, on the faces, the cell without the guest is magnetic, which may be an artefact.", "In r²SCAN, on the faces, the final single point has forces of up to 0.30 eV/Å, so the form may lie somewhat lower."]}}, "structure": {"about": "The lowest form at the interface, relaxed in r²SCAN, in Å, from the guest outwards. The interface is normal to z.", "cell": [[-2.983, 8.436, 0.0], [-17.896, -4.218, 0.0], [0.043, -0.632, 20.997]], "atoms": "S 0.00 0.00 0.00; Ru -1.42 -0.15 -1.70; Ru 1.54 -0.21 -1.62; Ru -1.46 1.80 0.38; Ru -1.23 -1.97 0.40; Ru 1.53 1.72 0.52; Al 0.10 2.00 -1.75; N 1.13 0.75 2.34; Ru 1.64 -2.23 0.39; N -0.93 -1.47 2.32; Al 0.08 -2.34 -1.79; Al -3.05 -0.12 0.46; Al 3.17 -0.26 0.44; N -1.86 1.27 2.29; Ti -0.53 0.21 3.33; N 2.05 -2.03 2.30; Al 0.09 -0.18 -3.79; Al -2.92 1.97 -1.70; Al 3.06 1.91 -1.64; Al 0.06 3.99 0.42; Al -2.94 -2.25 -1.62; Ti 2.38 -0.37 3.32; Ti 0.40 -2.61 3.18; N 0.09 3.52 2.27; Al 3.07 -2.31 -1.71; Ti 1.43 2.43 3.27; Al 0.08 -4.35 0.43; Ru -1.43 1.94 -3.78; Ru 1.58 1.92 -3.76; N -3.87 -0.84 2.16; Ti -2.56 -2.05 3.15; Ru -1.42 4.04 -1.59; N 4.05 0.16 2.13; Ru 1.57 4.01 -1.59; Ru -1.45 -2.27 -3.77; Ti -1.54 2.99 3.26; Ru -4.39 -0.14 -1.63; N 3.06 2.93 2.03; Ru 1.58 -2.28 -3.78; N 0.76 -0.96 4.58; Al -2.95 -0.16 -3.80; Ru 4.54 -0.19 -1.60; Ru -1.43 -4.33 -1.57; Ti -3.52 0.82 3.25; Al 3.07 -0.19 -3.77; Ru -4.49 2.00 0.41; Ru 4.53 1.84 0.65; N 0.11 -4.36 2.31; N -0.24 1.87 4.58; Al 3.03 3.98 0.41; Ru -4.51 -2.15 0.60; N -2.23 -0.36 4.57; Al -2.89 -4.24 0.45; Ru 4.61 -2.36 0.46; N -2.86 -3.79 2.28; N 2.76 1.29 4.55; Al 0.07 4.04 -3.73; Ti 3.35 -3.19 3.20; N -1.23 -3.17 4.56; N -4.87 1.91 2.32; Al 0.06 -4.38 -3.74; Ti 4.41 1.80 3.29; Ti 1.10 0.76 5.79; Al -5.95 -0.08 0.36; Ti -0.90 -1.49 5.76; Ru -1.41 -0.18 -5.86; Ti -1.55 -4.85 3.29; Al 6.07 -0.22 0.40; N 3.74 -1.55 4.56; Ru 1.58 -0.19 -5.88; N -3.21 2.44 4.58; Ru -4.42 1.96 -3.76; Al 0.10 1.92 -5.85; N 1.75 -3.76 4.58; Ru 4.54 1.93 -3.72; N 5.04 -2.75 2.31; Ru -4.42 -2.28 -3.72; Ti -1.90 1.34 5.81; Ru 4.56 4.02 -1.51; Al 3.07 4.04 -3.70; Al 0.07 -2.30 -5.87; Ti 5.35 -1.02 3.22; Ru 4.56 -2.30 -3.74; N 1.75 4.08 4.57; Ru -4.43 -4.34 -1.53; Al -2.93 -4.38 -3.70; Al -5.91 1.97 -1.70; Ti 2.08 -2.09 5.78; Ti -5.53 -1.43 3.11; Al 6.00 1.92 -1.64; Al -5.91 -2.25 -1.62; Ti 3.39 4.62 3.28; N -4.23 -2.54 4.48; Al 6.07 -2.29 -1.64; Ti 0.13 3.53 5.77; Al -2.93 1.93 -5.86; N 6.06 2.43 2.02; Al 3.07 1.92 -5.86; N -5.23 0.22 4.51; Al -2.93 -2.29 -5.86; Ti -3.88 -0.91 5.70; N -5.87 -3.17 2.03; Al -5.91 -0.16 -3.73; Al 3.06 -2.30 -5.86; N -0.56 0.18 6.99; Ti 4.08 0.15 5.75; Ti -4.55 -4.26 3.33; Al 6.03 -0.18 -3.71; Ti 3.09 2.94 5.75; N -6.91 -0.31 2.08; Ti 0.11 -4.33 5.78; Al 5.98 4.03 0.56; Ru -1.42 4.03 -5.85; Ru 1.57 4.03 -5.82; N 5.73 0.66 4.49; N 6.99 -0.58 2.10; Ru -4.43 -0.17 -5.84; Al -5.92 -4.39 0.49; N 2.42 -0.42 6.97; N 4.72 3.47 4.52; Ru 4.54 -0.19 -5.86; Ti -6.54 1.43 3.21; Ti -2.89 -3.70 5.74; Ru -1.44 -4.40 -5.85; N 0.43 -2.64 6.98; N 5.08 5.03 2.19; N 1.42 2.43 6.99; Ru -7.42 -0.16 -1.60; N -2.57 -2.02 6.94; Ru -7.40 2.00 0.42; Ru 7.54 -0.15 -1.58; N -3.23 -5.39 4.55; Ru 7.53 1.86 0.59; N -1.56 3.00 7.02; Ru -7.46 -2.17 0.72; Ti -4.90 1.94 5.77; N -3.54 0.81 6.96; Ru 7.54 -2.26 0.56; Al 0.11 -0.20 -7.94; Ti 5.07 -2.68 5.77; Al 6.02 4.04 -3.69; Ti 7.37 1.19 3.25; Al -5.91 -4.38 -3.68; Ti 6.37 4.02 3.30; Ru -1.39 1.94 -7.95; N 6.72 -2.15 4.52; Ti 0.76 -0.97 8.29; Ru 1.59 1.95 -7.99; Al -2.90 -0.19 -7.87; Ru 4.55 4.03 -5.82; N 3.41 -3.20 6.99; N 4.41 1.82 6.94; Ti -0.25 1.84 8.23; Ru -1.39 -2.34 -8.00; Ru 1.56 -2.34 -8.02; Ru -4.41 -4.40 -5.82; Ru -7.42 1.95 -3.72; Al 3.06 -0.20 -7.97; Ti -2.23 -0.39 8.25; Al -5.94 1.93 -5.85; N -7.86 2.59 2.24; Ru -7.40 -2.27 -3.71; Al 6.01 1.92 -5.84; Ru 7.51 1.93 -3.72; Al -5.91 -2.29 -5.83; Ru 7.49 4.01 -1.55; Ti 6.04 2.35 5.72; N -1.57 -4.86 7.00; N -7.21 -1.95 4.44; Ti 2.75 1.27 8.16; Al 6.04 -2.30 -5.83; Ru 7.54 -2.29 -3.70; Ru -7.40 -4.35 -1.52; Ti -5.90 -3.08 5.70; Ti -1.23 -3.16 8.17; N 5.39 -0.99 6.95; Al 0.06 4.02 -7.92; Ti -6.87 -0.30 5.65; Al -8.94 -0.11 0.41; N -5.56 -1.39 6.89; Ti -7.58 -3.64 3.23; N -6.23 -4.75 4.49; N 3.40 4.63 6.98; Ti 8.32 -1.63 3.18; Al 9.06 -0.22 0.49; Ti 7.05 -0.47 5.70; Ti -8.53 -0.79 3.22; Ti 5.04 5.14 5.72; Ti 1.78 -3.75 8.23; Ti 3.79 -1.52 8.28; Al -8.93 1.95 -1.62; Ti -3.26 2.47 8.34; Al -8.87 -2.27 -1.63; Ru -4.43 1.91 -7.96; N -4.57 -4.25 6.94; Ti 1.75 4.09 8.20; N 7.70 2.85 4.47; N 8.95 1.70 2.10; Al -2.92 4.01 -7.94; Al 3.08 4.03 -7.90; Ru -4.41 -2.31 -7.97; Ru 4.52 1.93 -8.02; N -8.22 0.86 4.48; N -0.92 -1.56 9.23; Al 9.01 -2.28 -1.57; Ru -7.42 -0.18 -5.82; N 1.08 0.73 9.35; Ru 4.53 -2.34 -7.97; N 8.04 4.56 2.10; Ru 7.51 -0.19 -5.79; Al -2.91 -4.42 -7.93; Ti -4.24 -2.54 8.17; N -6.54 1.40 6.90; Al -8.91 -0.17 -3.70; N -1.86 1.35 9.40; Al 9.02 -0.17 -3.69; Ti -5.24 0.22 8.22; N 8.69 0.05 4.47; N 2.13 -2.12 9.34; Al -5.94 -0.20 -7.88; N 6.70 5.70 4.49; Al 6.00 -0.20 -7.90; N -3.89 -0.88 9.15; N 0.16 3.56 9.36; Ti 5.74 0.68 8.18; Ti 4.71 3.49 8.17; Ti -7.90 2.53 5.72; Ru -1.42 -0.20 -9.98; N 4.04 0.25 9.26; Al 0.14 1.87 -9.95; N 7.38 1.22 6.91; Ru 1.53 -0.18 -10.09; N 6.37 4.00 6.94; N 9.98 -1.03 2.13; Ti -9.54 2.03 3.18; Al 0.07 -2.28 -10.04; Ru 7.51 4.04 -5.81; N 3.06 2.85 9.45; N 0.09 -4.21 9.44; Ru -7.38 -4.40 -5.80; Ru 7.51 6.16 -3.69; Ti -3.26 -5.36 8.28; Al 6.04 6.15 -5.83; N -3.01 -3.68 9.32; Al -2.88 1.86 -9.90; Ru -10.35 1.91 0.55; Al -2.88 -2.29 -9.94; Al 2.99 -2.27 -10.01; N -4.91 1.90 9.32; Al 6.03 4.04 -7.90; Al 3.10 1.91 -10.10; Al -5.86 -4.40 -7.90; Ti 8.99 1.75 5.70; Ti 8.02 4.51 5.67; Al -8.90 1.93 -5.84; N -7.55 -3.62 6.89; Ru -4.35 -0.21 -9.95; Ti 6.76 -2.12 8.24; Al 9.01 1.92 -5.82; N 8.36 -1.60 6.92; N 5.11 -2.58 9.36; N -8.55 -0.82 6.88; Ru 1.54 4.09 -10.14; Ru -1.35 3.93 -10.24; Ti -7.86 -5.30 5.69; Ru 4.53 -0.24 -10.10; Ti -7.23 -1.94 8.16; Ru 7.49 1.93 -7.92; Ru -7.43 1.91 -8.01; Ru -7.41 -2.31 -7.96; Ru 7.52 -2.31 -7.95; Ru -1.34 -4.51 -10.18; N -5.92 -3.01 9.15; Ti -6.20 -4.76 8.32; N -6.89 -0.23 9.16; N 6.07 2.37 9.45; N 7.06 -0.40 9.15; Ti -8.23 0.84 8.09; Ti 7.70 2.88 8.21; Al -5.87 1.88 -10.01; Al 6.03 1.92 -9.93; N 5.09 5.14 9.34; Al -5.91 -2.33 -9.97; Al 6.00 -2.28 -9.94; Ru -4.35 -4.43 -10.08; Ru 4.53 4.09 -10.18; Al 8.98 -0.18 -7.82; Al -8.94 -0.19 -7.91; N -9.54 2.01 6.89; Ti 6.73 5.68 8.11; Ti 8.75 0.06 8.27; N -7.89 2.41 9.23; Ru -7.35 -0.17 -9.99; Ru 7.47 -0.15 -10.00; Ru 7.53 6.16 -7.99; N -8.84 -2.42 9.21; Al 5.97 6.17 -9.98; Ru 7.46 4.06 -10.07; N -7.85 -5.35 9.16; Ru -7.50 -4.42 -9.94; Al 8.96 1.96 -9.93; N -9.85 0.38 9.26; Al -8.92 1.95 -10.16"}, "notes_on_the_results": {"doubts": ["In PBEsol, at the interface, there's no value. Another form or spin state lies over 0.05 eV below r²SCAN's lowest there, in that method."]}, "run_times": ["relaxations with the learned potential PET-MAD, which propose the guest's sites, 3 runs (128 to 303 atoms): 49 to 1,071 s each on 16 vCPUs (AMD EPYC, Intel Xeon).", "r²SCAN relaxation, 2 runs (128 atoms): 128 to 152 s each on 8 vCPUs (AMD EPYC).", "r²SCAN single point, with a search for lower electronic states, in the DFT code, 12 runs (128 to 303 atoms): 35 to 233 s each on one H200.", "PBEsol stresses of the perfect crystal, for its lattice, in the DFT code (2 atoms): 5 s on 16 vCPUs (AMD EPYC).", "PBEsol single point, with a search for lower electronic states, in the DFT code (128 atoms): 131 s on 16 vCPUs (AMD EPYC).", "PBEsol single point, with a search for lower electronic states, in the DFT code, 5 runs (128 to 303 atoms): 22 to 69 s each on one H200.", "RPBE stresses of the perfect crystal, for its lattice, in the DFT code (2 atoms): 5 s on 16 vCPUs (AMD EPYC).", "RPBE single point, with a search for lower electronic states, in the DFT code (128 atoms): 193 s on 16 vCPUs (AMD EPYC).", "RPBE single point, with a search for lower electronic states, in the DFT code, 2 runs (128 to 303 atoms): 24 to 99 s each on one H100.", "r²SCAN relaxation, 12 runs (303 atoms): 487 to 1,280 s each on 16 vCPUs (AMD EPYC, Intel Xeon).", "r²SCAN single point, with a search for lower electronic states, in the DFT code (303 atoms): 1,248 s on 32 vCPUs (AMD EPYC).", "RPBE single point, with a search for lower electronic states, in the DFT code, 4 runs (303 atoms): 43 to 72 s each on one H200.", "r²SCAN relaxation, 4 runs (303 atoms): 24 to 54 s each on one H200.", "r²SCAN relaxation, 2 runs (303 atoms): 27 to 38 s each on one H100.", "r²SCAN relaxation (303 atoms): 427 s on 32 vCPUs (AMD EPYC).", "r²SCAN single point, with a search for lower electronic states, in the DFT code (303 atoms): 212 s on one H100.", "PBEsol single point, with a search for lower electronic states, in the DFT code (303 atoms): 73 s on one H100."]}